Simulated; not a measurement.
{"material": "amorphous Si₀.₉Tm₀.₁O₁.₉₅ on 4H-SiC", "family": "amorphous insulators on GaN and silicon carbide", "design": {"channel": "4H-SiC", "host": "Si", "guest": "Tm", "share": 0.1, "nitrogen": 0}, "what": "one periodic stack of amorphous Si₀.₉Tm₀.₁O₁.₉₅ and 4H-SiC(0001), with two interfaces", "formula": "Tm4C120H24O82Si152", "method": "Quenched from the melt with the learned potential PET-MAD, and partly relaxed in r²SCAN (our DFT code) with the channel's inner planes held. The barriers use this stack's line-up, HSE06 edges for the channel, and dielectric-dependent PBE0 edges for the vibrating glass. The channel is two mirrored halves, whose backs are capped with hydrogen and face each other across a gap.", "check_against_measurements": {"summary": "Barriers for holes were compared with 18 photoemission values from three groups, mostly of simple oxides on GaN. A change of insulator within one group's values was 0.63 eV off, against 1.03 eV for predicting no change, but among the metal oxides alone it was hardly better than predicting no change. Barriers for electrons failed the same check (1.6 eV off, no better than no change), and oxynitrides, the interface's own dipole and the other properties are unchecked.", "properties": {"barrier for holes": {"bar": "missed, with an error in a change of 0.63 eV, where 0.5 was allowed and predicting no change gives 1.03", "least_change_taken_as_resolved": "0.65 eV"}}, "failed": {"barrier for electrons": "an error in a change of 1.63 eV, against a bar of 0.50 and 1.60 for predicting no change"}}, "known_limit": "Against 12 measured cases on GaN and SiC, ten of this method's conduction edges were within about 0.8 eV, as often high as low. MgO's was about 3 eV too low, and that of an oxide of Al and Ti 1.5 eV too high. So a change in the barrier for electrons between insulators was no better than predicting none. Where our DFT code holds a lanthanide's 4f shell in the core, it uses pslibrary's PAW files with an added f projector. That projector was set by agreement with VASP, so a repeat in VASP isn't wholly independent.", "caveats": ["The learned potential treated Tm as Lu. DFT has Tm with its 4f shell in the core, so the edges leave out any 4f levels.", "By our own rule, a cell is partly crystallised if its cations' strongest Bragg peak is over half a perfect crystal's. Glassy ones have 0.15 to 0.4 of it, and some lie between.", "The hybrid's gaps of these glasses can miss those of real films by about 2 eV either way. Silica's is 9.9 eV against a measured 8.9 (Afanas'ev and Stesmans, 2000), and MgO's barriers on GaN are 2.3 eV for holes and 0.1 for electrons, against a measured 1.2 and 2.8 (Supardan and colleagues, 2019)."], "against_photoemission": "This very pair wasn't compared. In the check's SiO₂ on 4H-SiC, the insulator's conduction edge over the channel's valence edge is 0.13 eV above one group's measured value, and the barrier for holes is 0.88 eV above one group's measured value. This design may miss by another amount.", "quench_ps": 13.8, "partly_crystallised": false, "strongest_bragg_peak_of_the_cations": 0.211, "barriers_ev": {"electrons": 2.778, "holes": 3.016}, "r2scan_gap_at_one_k_point_ev": 2.643, "largest_force_left_ev_angstrom": 0.11, "structure_from_learned_potential": {"lattice_angstrom": [[9.228, 5.328, 0.0], [-9.228, 5.328, 0.0], [0.0, 0.0, 45.119]], "sites_fractional": [["Si", 0.9992, 0.5043, 0.6038], ["Si", 0.163, 0.8339, 0.6057], ["Si", 0.9952, 0.9958, 0.6081], ["Si", 0.1575, 0.3363, 0.6097], ["Si", 0.3298, 0.6688, 0.6075], ["Si", 0.3311, 0.1728, 0.6089], ["Si", 0.5065, 0.5025, 0.608], ["Si", 0.664, 0.8479, 0.6086], ["Si", 0.4892, 0.9965, 0.6083], ["Si", 0.6677, 0.3325, 0.6082], ["Si", 0.8323, 0.6706, 0.6044], ["Si", 0.8345, 0.1712, 0.6055], ["C", 0.1667, 0.6696, 0.5918], ["C", 0.3294, 0.005, 0.5937], ["C", 0.1619, 0.1693, 0.5958], ["C", 0.3325, 0.4996, 0.5966], ["C", 0.4951, 0.8347, 0.5934], ["C", 0.5006, 0.3338, 0.594], ["C", 0.6645, 0.6756, 0.594], ["C", 0.8337, 0.0032, 0.5935], ["C", 0.6612, 0.1629, 0.5945], ["C", 0.8291, 0.5003, 0.5924], ["C", 0.9993, 0.8352, 0.5923], ["C", 0.9992, 0.3366, 0.5914], ["Si", 0.1671, 0.6674, 0.5508], ["Si", 0.3331, 0.0015, 0.5518], ["Si", 0.1656, 0.1673, 0.5525], ["Si", 0.333, 0.4996, 0.5526], ["Si", 0.4993, 0.8336, 0.5516], ["Si", 0.5002, 0.333, 0.5519], ["Si", 0.6657, 0.6687, 0.5518], ["Si", 0.8334, 0.0001, 0.5516], ["Si", 0.665, 0.1656, 0.5519], ["Si", 0.832, 0.4994, 0.551], ["Si", 0.0002, 0.834, 0.5509], ["Si", 0.0004, 0.3335, 0.5507], ["C", 0.1667, 0.5, 0.5377], ["C", 0.3333, 0.8333, 0.5377], ["C", 0.1667, 1.0, 0.5377], ["C", 0.3333, 0.3333, 0.5377], ["C", 0.5, 0.6667, 0.5377], ["C", 0.5, 0.1667, 0.5377], ["C", 0.6667, 0.5, 0.5377], ["C", 0.8333, 0.8333, 0.5377], ["C", 0.6667, 1.0, 0.5377], ["C", 0.8333, 0.3333, 0.5377], ["C", 0.0, 0.6667, 0.5377], ["C", 0.0, 0.1667, 0.5377], ["Si", 0.1667, 0.5, 0.4958], ["Si", 0.3333, 0.8333, 0.4958], ["Si", 0.1667, 1.0, 0.4958], ["Si", 0.3333, 0.3333, 0.4958], ["Si", 0.5, 0.6667, 0.4958], ["Si", 0.5, 0.1667, 0.4958], ["Si", 0.6667, 0.5, 0.4958], ["Si", 0.8333, 0.8333, 0.4958], ["Si", 0.6667, 1.0, 0.4958], ["Si", 0.8333, 0.3333, 0.4958], ["Si", 0.0, 0.6667, 0.4958], ["Si", 0.0, 0.1667, 0.4958], ["C", 0.1667, 0.6667, 0.4818], ["C", 0.3333, 0.0, 0.4818], ["C", 0.1667, 0.1667, 0.4818], ["C", 0.3333, 0.5, 0.4818], ["C", 0.5, 0.8333, 0.4818], ["C", 0.5, 0.3333, 0.4818], ["C", 0.6667, 0.6667, 0.4818], ["C", 0.8333, 0.0, 0.4818], ["C", 0.6667, 0.1667, 0.4818], ["C", 0.8333, 0.5, 0.4818], ["C", 0.0, 0.8333, 0.4818], ["C", 0.0, 0.3333, 0.4818], ["Si", 0.1667, 0.6667, 0.4399], ["Si", 0.3333, 0.0, 0.4399], ["Si", 0.1667, 0.1667, 0.4399], ["Si", 0.3333, 0.5, 0.4399], ["Si", 0.5, 0.8333, 0.4399], ["Si", 0.5, 0.3333, 0.4399], ["Si", 0.6667, 0.6667, 0.4399], ["Si", 0.8333, 0.0, 0.4399], ["Si", 0.6667, 0.1667, 0.4399], ["Si", 0.8333, 0.5, 0.4399], ["Si", 0.0, 0.8333, 0.4399], ["Si", 0.0, 0.3333, 0.4399], ["C", 1.0, 0.5, 0.4261], ["C", 0.1667, 0.8333, 0.4261], ["C", 0.0, 0.0, 0.4261], ["C", 0.1667, 0.3333, 0.4261], ["C", 0.3333, 0.6667, 0.4261], ["C", 0.3333, 0.1667, 0.4261], ["C", 0.5, 0.5, 0.4261], ["C", 0.6667, 0.8333, 0.4261], ["C", 0.5, 1.0, 0.4261], ["C", 0.6667, 0.3333, 0.4261], ["C", 0.8333, 0.6667, 0.4261], ["C", 0.8333, 0.1667, 0.4261], ["Si", 1.0, 0.5, 0.3842], ["Si", 0.1667, 0.8333, 0.3842], ["Si", 0.0, 0.0, 0.3842], ["Si", 0.1667, 0.3333, 0.3842], ["Si", 0.3333, 0.6667, 0.3842], ["Si", 0.3333, 0.1667, 0.3842], ["Si", 0.5, 0.5, 0.3842], ["Si", 0.6667, 0.8333, 0.3842], ["Si", 0.5, 1.0, 0.3842], ["Si", 0.6667, 0.3333, 0.3842], ["Si", 0.8333, 0.6667, 0.3842], ["Si", 0.8333, 0.1667, 0.3842], ["C", 0.1667, 0.6667, 0.3702], ["C", 0.3333, 0.0, 0.3702], ["C", 0.1667, 0.1667, 0.3702], ["C", 0.3333, 0.5, 0.3702], ["C", 0.5, 0.8333, 0.3702], ["C", 0.5, 0.3333, 0.3702], ["C", 0.6667, 0.6667, 0.3702], ["C", 0.8333, 0.0, 0.3702], ["C", 0.6667, 0.1667, 0.3702], ["C", 0.8333, 0.5, 0.3702], ["C", 0.0, 0.8333, 0.3702], ["C", 0.0, 0.3333, 0.3702], ["H", 0.1667, 0.6667, 0.3465], ["H", 0.3333, 0.0, 0.3465], ["H", 0.1667, 0.1667, 0.3465], ["H", 0.3333, 0.5, 0.3465], ["H", 0.5, 0.8333, 0.3465], ["H", 0.5, 0.3333, 0.3465], ["H", 0.6667, 0.6667, 0.3465], ["H", 0.8333, 0.0, 0.3465], ["H", 0.6667, 0.1667, 0.3465], ["H", 0.8333, 0.5, 0.3465], ["H", 0.0, 0.8333, 0.3465], ["H", 0.0, 0.3333, 0.3465], ["Si", 0.9984, 0.5011, 1.0], ["Si", 0.1725, 0.8368, 0.0002], ["Si", 0.995, 0.9903, 0.9987], ["Si", 0.1659, 0.3333, 0.0003], ["Si", 0.3317, 0.6705, 0.9988], ["Si", 0.3324, 0.1703, 0.001], ["Si", 0.4987, 0.501, 0.9998], ["Si", 0.6653, 0.8391, 0.999], ["Si", 0.5034, 0.0073, 0.0019], ["Si", 0.6707, 0.3374, 0.0005], ["Si", 0.8366, 0.6649, 0.9992], ["Si", 0.8288, 0.1643, 0.9995], ["C", 0.1661, 0.6661, 0.0137], ["C", 0.3366, 0.007, 0.0146], ["C", 0.1626, 0.1637, 0.0133], ["C", 0.3329, 0.5028, 0.0135], ["C", 0.4981, 0.8354, 0.0138], ["C", 0.5009, 0.3356, 0.0137], ["C", 0.6677, 0.6697, 0.0113], ["C", 0.8337, 0.0001, 0.0136], ["C", 0.6689, 0.1712, 0.0151], ["C", 0.8341, 0.5012, 0.0153], ["C", 0.001, 0.8305, 0.0139], ["C", 0.9986, 0.3325, 0.0124], ["Si", 0.1665, 0.6664, 0.0556], ["Si", 0.334, 0.0016, 0.0562], ["Si", 0.1654, 0.1655, 0.0556], ["Si", 0.3333, 0.5009, 0.0556], ["Si", 0.4994, 0.8333, 0.0558], ["Si", 0.5002, 0.3335, 0.0559], ["Si", 0.667, 0.6675, 0.0549], ["Si", 0.8335, 0.9999, 0.0555], ["Si", 0.6673, 0.1677, 0.0563], ["Si", 0.8338, 0.5005, 0.0563], ["Si", 0.9999, 0.8325, 0.0556], ["Si", 0.9996, 0.333, 0.0553], ["C", 0.1667, 0.5, 0.0696], ["C", 0.3333, 0.8333, 0.0696], ["C", 0.1667, 1.0, 0.0696], ["C", 0.3333, 0.3333, 0.0696], ["C", 0.5, 0.6667, 0.0696], ["C", 0.5, 0.1667, 0.0696], ["C", 0.6667, 0.5, 0.0696], ["C", 0.8333, 0.8333, 0.0696], ["C", 0.6667, 1.0, 0.0696], ["C", 0.8333, 0.3333, 0.0696], ["C", 0.0, 0.6667, 0.0696], ["C", 0.0, 0.1667, 0.0696], ["Si", 0.1667, 0.5, 0.1116], ["Si", 0.3333, 0.8333, 0.1116], ["Si", 0.1667, 1.0, 0.1116], ["Si", 0.3333, 0.3333, 0.1116], ["Si", 0.5, 0.6667, 0.1116], ["Si", 0.5, 0.1667, 0.1116], ["Si", 0.6667, 0.5, 0.1116], ["Si", 0.8333, 0.8333, 0.1116], ["Si", 0.6667, 1.0, 0.1116], ["Si", 0.8333, 0.3333, 0.1116], ["Si", 0.0, 0.6667, 0.1116], ["Si", 0.0, 0.1667, 0.1116], ["C", 0.1667, 0.6667, 0.1256], ["C", 0.3333, 0.0, 0.1256], ["C", 0.1667, 0.1667, 0.1256], ["C", 0.3333, 0.5, 0.1256], ["C", 0.5, 0.8333, 0.1256], ["C", 0.5, 0.3333, 0.1256], ["C", 0.6667, 0.6667, 0.1256], ["C", 0.8333, 0.0, 0.1256], ["C", 0.6667, 0.1667, 0.1256], ["C", 0.8333, 0.5, 0.1256], ["C", 0.0, 0.8333, 0.1256], ["C", 0.0, 0.3333, 0.1256], ["Si", 0.1667, 0.6667, 0.1674], ["Si", 0.3333, 0.0, 0.1674], ["Si", 0.1667, 0.1667, 0.1674], ["Si", 0.3333, 0.5, 0.1674], ["Si", 0.5, 0.8333, 0.1674], ["Si", 0.5, 0.3333, 0.1674], ["Si", 0.6667, 0.6667, 0.1674], ["Si", 0.8333, 0.0, 0.1674], ["Si", 0.6667, 0.1667, 0.1674], ["Si", 0.8333, 0.5, 0.1674], ["Si", 0.0, 0.8333, 0.1674], ["Si", 0.0, 0.3333, 0.1674], ["C", 1.0, 0.5, 0.1812], ["C", 0.1667, 0.8333, 0.1812], ["C", 0.0, 0.0, 0.1812], ["C", 0.1667, 0.3333, 0.1812], ["C", 0.3333, 0.6667, 0.1812], ["C", 0.3333, 0.1667, 0.1812], ["C", 0.5, 0.5, 0.1812], ["C", 0.6667, 0.8333, 0.1812], ["C", 0.5, 1.0, 0.1812], ["C", 0.6667, 0.3333, 0.1812], ["C", 0.8333, 0.6667, 0.1812], ["C", 0.8333, 0.1667, 0.1812], ["Si", 1.0, 0.5, 0.2232], ["Si", 0.1667, 0.8333, 0.2232], ["Si", 0.0, 0.0, 0.2232], ["Si", 0.1667, 0.3333, 0.2232], ["Si", 0.3333, 0.6667, 0.2232], ["Si", 0.3333, 0.1667, 0.2232], ["Si", 0.5, 0.5, 0.2232], ["Si", 0.6667, 0.8333, 0.2232], ["Si", 0.5, 1.0, 0.2232], ["Si", 0.6667, 0.3333, 0.2232], ["Si", 0.8333, 0.6667, 0.2232], ["Si", 0.8333, 0.1667, 0.2232], ["C", 0.1667, 0.6667, 0.2372], ["C", 0.3333, 0.0, 0.2372], ["C", 0.1667, 0.1667, 0.2372], ["C", 0.3333, 0.5, 0.2372], ["C", 0.5, 0.8333, 0.2372], ["C", 0.5, 0.3333, 0.2372], ["C", 0.6667, 0.6667, 0.2372], ["C", 0.8333, 0.0, 0.2372], ["C", 0.6667, 0.1667, 0.2372], ["C", 0.8333, 0.5, 0.2372], ["C", 0.0, 0.8333, 0.2372], ["C", 0.0, 0.3333, 0.2372], ["H", 0.1667, 0.6667, 0.2609], ["H", 0.3333, 0.0, 0.2609], ["H", 0.1667, 0.1667, 0.2609], ["H", 0.3333, 0.5, 0.2609], ["H", 0.5, 0.8333, 0.2609], ["H", 0.5, 0.3333, 0.2609], ["H", 0.6667, 0.6667, 0.2609], ["H", 0.8333, 0.0, 0.2609], ["H", 0.6667, 0.1667, 0.2609], ["H", 0.8333, 0.5, 0.2609], ["H", 0.0, 0.8333, 0.2609], ["H", 0.0, 0.3333, 0.2609], ["O", 0.7502, 0.5179, 0.6856], ["O", 0.5293, 0.1792, 0.9115], ["Si", 0.589, 0.7084, 0.7086], ["O", 0.4622, 0.2753, 0.8621], ["Si", 0.9723, 0.9199, 0.9276], ["O", 0.473, 0.9925, 0.7281], ["O", 0.2229, 0.8027, 0.8553], ["Si", 0.0047, 0.0614, 0.7773], ["O", 0.6807, 0.3282, 0.6443], ["O", 0.5402, 0.4716, 0.8204], ["Tm", 0.3413, 0.0192, 0.9351], ["O", 0.5803, 0.8501, 0.7015], ["O", 0.5447, 0.0838, 0.8564], ["O", 0.8533, 0.1955, 0.6412], ["Si", 0.4655, 0.1417, 0.8788], ["O", 0.6287, 0.2385, 0.8067], ["O", 0.6909, 0.2079, 0.7503], ["O", 0.3249, 0.0582, 0.693], ["O", 0.2373, 0.7549, 0.9113], ["Si", 0.2709, 0.0187, 0.7741], ["Si", 0.8744, 0.7937, 0.7349], ["O", 0.9828, 0.2895, 0.8974], ["O", 0.4215, 0.6405, 0.9116], ["O", 0.9782, 0.4757, 0.864], ["Si", 0.4965, 0.793, 0.8149], ["O", 0.5481, 0.9607, 0.8044], ["Si", 0.9126, 0.1214, 0.8362], ["O", 0.818, 0.8186, 0.9125], ["O", 0.1258, 0.1216, 0.6868], ["Si", 0.7353, 0.3622, 0.6791], ["O", 0.2066, 0.8568, 0.966], ["O", 0.3209, 0.6863, 0.6437], ["O", 0.2682, 0.9288, 0.8025], ["O", 0.045, 0.6647, 0.8094], ["Si", 0.3107, 0.4151, 0.7181], ["O", 0.0618, 0.4736, 0.7613], ["O", 0.3287, 0.675, 0.9622], ["Si", 0.6547, 0.0027, 0.9467], ["O", 0.5644, 0.8041, 0.8476], ["O", 0.8546, 0.0194, 0.6869], ["Si", 0.8853, 0.5433, 0.8797], ["O", 0.9782, 0.9542, 0.9635], ["O", 0.6569, 0.8628, 0.9632], ["O", 0.0517, 0.2816, 0.8414], ["Si", 0.329, 0.3395, 0.95], ["O", 0.2972, 0.4055, 0.7556], ["Si", 0.9759, 0.979, 0.6794], ["O", 0.1853, 0.333, 0.9639], ["O", 0.1414, 0.3694, 0.7149], ["Si", 0.9761, 0.3492, 0.6563], ["O", 0.4514, 0.9668, 0.6444], ["Tm", 0.9206, 0.5407, 0.7757], ["O", 0.4264, 0.1646, 0.7669], ["Si", 0.6197, 0.1028, 0.8246], ["O", 0.9808, 0.964, 0.6436], ["O", 0.788, 0.1557, 0.8288], ["O", 0.3279, 0.3538, 0.9146], ["Si", 0.8361, 0.4951, 0.9492], ["O", 0.2984, 0.0099, 0.8862], ["O", 0.7985, 0.1437, 0.9639], ["Si", 0.6913, 0.965, 0.6773], ["O", 0.6673, 0.7036, 0.6788], ["O", 0.6637, 0.8964, 0.6436], ["O", 0.5474, 0.7192, 0.7903], ["Si", 0.1632, 0.8274, 0.8873], ["O", 0.9376, 0.0317, 0.8106], ["O", 0.3327, 0.192, 0.6451], ["O", 0.2756, 0.8013, 0.6927], ["O", 0.6909, 0.358, 0.9642], ["Si", 0.1148, 0.3672, 0.7517], ["O", 0.9257, 0.6927, 0.7488], ["Si", 0.6006, 0.2603, 0.7725], ["O", 0.9452, 0.8462, 0.7014], ["O", 0.8324, 0.6719, 0.6401], ["O", 0.8727, 0.0351, 0.868], ["O", 0.7502, 0.0395, 0.9145], ["O", 0.9078, 0.9348, 0.7545], ["O", 0.0298, 0.0884, 0.9164], ["O", 0.4748, 0.477, 0.9635], ["Si", 0.5694, 0.4432, 0.8534], ["O", 0.9785, 0.4964, 0.9637], ["Si", 0.6954, 0.5906, 0.6618], ["O", 0.5433, 0.4988, 0.6433], ["Si", 0.2068, 0.7716, 0.8203], ["O", 0.5201, 0.5367, 0.8759], ["O", 0.217, 0.9165, 0.7441], ["Si", 0.6157, 0.1375, 0.7183], ["O", 0.0006, 0.496, 0.6397], ["Tm", 0.5261, 0.5283, 0.7786], ["O", 0.3187, 0.7124, 0.8132], ["O", 0.1693, 0.8256, 0.6419], ["Si", 0.2928, 0.178, 0.6801], ["Si", 0.0629, 0.3878, 0.8686], ["O", 0.8395, 0.4875, 0.9139], ["O", 0.6069, 0.2699, 0.7026], ["Si", 0.3693, 0.4909, 0.893], ["Si", 0.3138, 0.9353, 0.7153], ["O", 0.5067, 0.8921, 0.9229], ["O", 0.1037, 0.8931, 0.9178], ["O", 0.3301, 0.1905, 0.9625], ["O", 0.6759, 0.1005, 0.6882], ["O", 0.3705, 0.3286, 0.699], ["O", 0.0143, 0.2085, 0.7652], ["O", 0.8895, 0.363, 0.685], ["O", 0.7383, 0.4952, 0.8608], ["O", 0.9899, 0.7143, 0.8796], ["O", 0.4265, 0.5823, 0.7134], ["Si", 0.914, 0.1187, 0.9009], ["Si", 0.3594, 0.7358, 0.9286], ["O", 0.5232, 0.0257, 0.9654], ["O", 0.1258, 0.3447, 0.6463], ["O", 0.6685, 0.4325, 0.768], ["O", 0.8393, 0.6409, 0.9629], ["Tm", 0.6434, 0.8177, 0.8899], ["Si", 0.3052, 0.8205, 0.6574], ["O", 0.1646, 0.0835, 0.7788], ["O", 0.2362, 0.477, 0.8739], ["O", 0.6905, 0.7043, 0.7351]]}, "structure_after_r2scan": {"lattice_angstrom": [[9.228, 5.328, 0.0], [-9.228, 5.328, 0.0], [0.0, 0.0, 45.119]], "sites_fractional": [["Si", 0.0001, 0.5028, 0.6042], ["Si", 0.1643, 0.8325, 0.6059], ["Si", 0.9977, 0.9951, 0.6081], ["Si", 0.1594, 0.3347, 0.6095], ["Si", 0.3312, 0.6674, 0.6076], ["Si", 0.3322, 0.1705, 0.6085], ["Si", 0.5074, 0.5004, 0.608], ["Si", 0.6654, 0.8446, 0.6092], ["Si", 0.4911, 0.9953, 0.6083], ["Si", 0.6686, 0.3303, 0.6084], ["Si", 0.8334, 0.6691, 0.6048], ["Si", 0.8353, 0.1691, 0.6056], ["C", 0.1673, 0.668, 0.592], ["C", 0.3306, 0.0034, 0.5937], ["C", 0.1634, 0.1681, 0.5956], ["C", 0.334, 0.4987, 0.5967], ["C", 0.4973, 0.8334, 0.5936], ["C", 0.5016, 0.3321, 0.594], ["C", 0.6656, 0.6736, 0.594], ["C", 0.8345, 0.0011, 0.5939], ["C", 0.6626, 0.1619, 0.5945], ["C", 0.8304, 0.4992, 0.5928], ["C", 0.0003, 0.8337, 0.5925], ["C", 0.0, 0.3352, 0.5915], ["Si", 0.1671, 0.6671, 0.5509], ["Si", 0.3332, 0.0011, 0.5518], ["Si", 0.1657, 0.167, 0.5525], ["Si", 0.3333, 0.4995, 0.5526], ["Si", 0.4997, 0.8333, 0.5518], ["Si", 0.5005, 0.3327, 0.552], ["Si", 0.6659, 0.6686, 0.5519], ["Si", 0.8335, 0.9997, 0.5518], ["Si", 0.6651, 0.1653, 0.5519], ["Si", 0.8321, 0.4991, 0.5512], ["Si", 0.0004, 0.8336, 0.5511], ["Si", 0.0005, 0.3333, 0.5508], ["C", 0.1667, 0.5, 0.5377], ["C", 0.3333, 0.8333, 0.5377], ["C", 0.1667, 1.0, 0.5377], ["C", 0.3333, 0.3333, 0.5377], ["C", 0.5, 0.6667, 0.5377], ["C", 0.5, 0.1667, 0.5377], ["C", 0.6667, 0.5, 0.5377], ["C", 0.8333, 0.8333, 0.5377], ["C", 0.6667, 1.0, 0.5377], ["C", 0.8333, 0.3333, 0.5377], ["C", 0.0, 0.6667, 0.5377], ["C", 0.0, 0.1667, 0.5377], ["Si", 0.1667, 0.5, 0.4958], ["Si", 0.3333, 0.8333, 0.4958], ["Si", 0.1667, 1.0, 0.4958], ["Si", 0.3333, 0.3333, 0.4958], ["Si", 0.5, 0.6667, 0.4958], ["Si", 0.5, 0.1667, 0.4958], ["Si", 0.6667, 0.5, 0.4958], ["Si", 0.8333, 0.8333, 0.4958], ["Si", 0.6667, 1.0, 0.4958], ["Si", 0.8333, 0.3333, 0.4958], ["Si", 0.0, 0.6667, 0.4958], ["Si", 0.0, 0.1667, 0.4958], ["C", 0.1667, 0.6667, 0.4818], ["C", 0.3333, 0.0, 0.4818], ["C", 0.1667, 0.1667, 0.4818], ["C", 0.3333, 0.5, 0.4818], ["C", 0.5, 0.8333, 0.4818], ["C", 0.5, 0.3333, 0.4818], ["C", 0.6667, 0.6667, 0.4818], ["C", 0.8333, 0.0, 0.4818], ["C", 0.6667, 0.1667, 0.4818], ["C", 0.8333, 0.5, 0.4818], ["C", 0.0, 0.8333, 0.4818], ["C", 0.0, 0.3333, 0.4818], ["Si", 0.1667, 0.6667, 0.4399], ["Si", 0.3333, 0.0, 0.4399], ["Si", 0.1667, 0.1667, 0.4399], ["Si", 0.3333, 0.5, 0.4399], ["Si", 0.5, 0.8333, 0.4399], ["Si", 0.5, 0.3333, 0.4399], ["Si", 0.6667, 0.6667, 0.4399], ["Si", 0.8333, 0.0, 0.4399], ["Si", 0.6667, 0.1667, 0.4399], ["Si", 0.8333, 0.5, 0.4399], ["Si", 0.0, 0.8333, 0.4399], ["Si", 0.0, 0.3333, 0.4399], ["C", 1.0, 0.5, 0.4261], ["C", 0.1667, 0.8333, 0.4261], ["C", 0.0, 0.0, 0.4261], ["C", 0.1667, 0.3333, 0.4261], ["C", 0.3333, 0.6667, 0.4261], ["C", 0.3333, 0.1667, 0.4261], ["C", 0.5, 0.5, 0.4261], ["C", 0.6667, 0.8333, 0.4261], ["C", 0.5, 1.0, 0.4261], ["C", 0.6667, 0.3333, 0.4261], ["C", 0.8333, 0.6667, 0.4261], ["C", 0.8333, 0.1667, 0.4261], ["Si", 1.0, 0.5, 0.3842], ["Si", 0.1667, 0.8333, 0.3842], ["Si", 0.0, 0.0, 0.3842], ["Si", 0.1667, 0.3333, 0.3842], ["Si", 0.3333, 0.6667, 0.3842], ["Si", 0.3333, 0.1667, 0.3842], ["Si", 0.5, 0.5, 0.3842], ["Si", 0.6667, 0.8333, 0.3842], ["Si", 0.5, 1.0, 0.3842], ["Si", 0.6667, 0.3333, 0.3842], ["Si", 0.8333, 0.6667, 0.3842], ["Si", 0.8333, 0.1667, 0.3842], ["C", 0.1667, 0.6667, 0.3702], ["C", 0.3333, 0.0, 0.3702], ["C", 0.1667, 0.1667, 0.3702], ["C", 0.3333, 0.5, 0.3702], ["C", 0.5, 0.8333, 0.3702], ["C", 0.5, 0.3333, 0.3702], ["C", 0.6667, 0.6667, 0.3702], ["C", 0.8333, 0.0, 0.3702], ["C", 0.6667, 0.1667, 0.3702], ["C", 0.8333, 0.5, 0.3702], ["C", 0.0, 0.8333, 0.3702], ["C", 0.0, 0.3333, 0.3702], ["H", 0.1667, 0.6667, 0.3465], ["H", 0.3333, 0.0, 0.3465], ["H", 0.1667, 0.1667, 0.3465], ["H", 0.3333, 0.5, 0.3465], ["H", 0.5, 0.8333, 0.3465], ["H", 0.5, 0.3333, 0.3465], ["H", 0.6667, 0.6667, 0.3465], ["H", 0.8333, 0.0, 0.3465], ["H", 0.6667, 0.1667, 0.3465], ["H", 0.8333, 0.5, 0.3465], ["H", 0.0, 0.8333, 0.3465], ["H", 0.0, 0.3333, 0.3465], ["Si", 0.999, 0.4993, 0.0002], ["Si", 0.1724, 0.8341, 0.0], ["Si", 0.9966, 0.9888, 0.9987], ["Si", 0.1662, 0.3313, 0.0004], ["Si", 0.3323, 0.6678, 0.999], ["Si", 0.333, 0.1682, 0.0013], ["Si", 0.4985, 0.4987, 0.9999], ["Si", 0.6663, 0.8366, 0.9993], ["Si", 0.5038, 0.0037, 0.0018], ["Si", 0.671, 0.3356, 0.0005], ["Si", 0.8366, 0.6628, 0.9993], ["Si", 0.8289, 0.1621, 0.9995], ["C", 0.1668, 0.6643, 0.0137], ["C", 0.337, 0.0046, 0.0144], ["C", 0.1632, 0.1621, 0.0134], ["C", 0.333, 0.501, 0.0137], ["C", 0.4986, 0.8328, 0.014], ["C", 0.5015, 0.3339, 0.0138], ["C", 0.6678, 0.6674, 0.0114], ["C", 0.8351, 0.9985, 0.0135], ["C", 0.6687, 0.1691, 0.015], ["C", 0.8344, 0.4995, 0.0154], ["C", 0.0014, 0.8289, 0.0139], ["C", 0.9989, 0.3307, 0.0124], ["Si", 0.1664, 0.6659, 0.0555], ["Si", 0.3341, 0.0013, 0.056], ["Si", 0.1653, 0.165, 0.0556], ["Si", 0.3332, 0.5007, 0.0556], ["Si", 0.4994, 0.8328, 0.0557], ["Si", 0.5005, 0.3332, 0.0558], ["Si", 0.667, 0.667, 0.0549], ["Si", 0.8339, 0.9997, 0.0554], ["Si", 0.6672, 0.1675, 0.0562], ["Si", 0.8338, 0.5002, 0.0562], ["Si", 0.9999, 0.832, 0.0555], ["Si", 0.9995, 0.3326, 0.0553], ["C", 0.1667, 0.5, 0.0696], ["C", 0.3333, 0.8333, 0.0696], ["C", 0.1667, 1.0, 0.0696], ["C", 0.3333, 0.3333, 0.0696], ["C", 0.5, 0.6667, 0.0696], ["C", 0.5, 0.1667, 0.0696], ["C", 0.6667, 0.5, 0.0696], ["C", 0.8333, 0.8333, 0.0696], ["C", 0.6667, 1.0, 0.0696], ["C", 0.8333, 0.3333, 0.0696], ["C", 0.0, 0.6667, 0.0696], ["C", 0.0, 0.1667, 0.0696], ["Si", 0.1667, 0.5, 0.1116], ["Si", 0.3333, 0.8333, 0.1116], ["Si", 0.1667, 1.0, 0.1116], ["Si", 0.3333, 0.3333, 0.1116], ["Si", 0.5, 0.6667, 0.1116], ["Si", 0.5, 0.1667, 0.1116], ["Si", 0.6667, 0.5, 0.1116], ["Si", 0.8333, 0.8333, 0.1116], ["Si", 0.6667, 1.0, 0.1116], ["Si", 0.8333, 0.3333, 0.1116], ["Si", 0.0, 0.6667, 0.1116], ["Si", 0.0, 0.1667, 0.1116], ["C", 0.1667, 0.6667, 0.1256], ["C", 0.3333, 0.0, 0.1256], ["C", 0.1667, 0.1667, 0.1256], ["C", 0.3333, 0.5, 0.1256], ["C", 0.5, 0.8333, 0.1256], ["C", 0.5, 0.3333, 0.1256], ["C", 0.6667, 0.6667, 0.1256], ["C", 0.8333, 0.0, 0.1256], ["C", 0.6667, 0.1667, 0.1256], ["C", 0.8333, 0.5, 0.1256], ["C", 0.0, 0.8333, 0.1256], ["C", 0.0, 0.3333, 0.1256], ["Si", 0.1667, 0.6667, 0.1674], ["Si", 0.3333, 0.0, 0.1674], ["Si", 0.1667, 0.1667, 0.1674], ["Si", 0.3333, 0.5, 0.1674], ["Si", 0.5, 0.8333, 0.1674], ["Si", 0.5, 0.3333, 0.1674], ["Si", 0.6667, 0.6667, 0.1674], ["Si", 0.8333, 0.0, 0.1674], ["Si", 0.6667, 0.1667, 0.1674], ["Si", 0.8333, 0.5, 0.1674], ["Si", 0.0, 0.8333, 0.1674], ["Si", 0.0, 0.3333, 0.1674], ["C", 1.0, 0.5, 0.1812], ["C", 0.1667, 0.8333, 0.1812], ["C", 0.0, 0.0, 0.1812], ["C", 0.1667, 0.3333, 0.1812], ["C", 0.3333, 0.6667, 0.1812], ["C", 0.3333, 0.1667, 0.1812], ["C", 0.5, 0.5, 0.1812], ["C", 0.6667, 0.8333, 0.1812], ["C", 0.5, 1.0, 0.1812], ["C", 0.6667, 0.3333, 0.1812], ["C", 0.8333, 0.6667, 0.1812], ["C", 0.8333, 0.1667, 0.1812], ["Si", 1.0, 0.5, 0.2232], ["Si", 0.1667, 0.8333, 0.2232], ["Si", 0.0, 0.0, 0.2232], ["Si", 0.1667, 0.3333, 0.2232], ["Si", 0.3333, 0.6667, 0.2232], ["Si", 0.3333, 0.1667, 0.2232], ["Si", 0.5, 0.5, 0.2232], ["Si", 0.6667, 0.8333, 0.2232], ["Si", 0.5, 1.0, 0.2232], ["Si", 0.6667, 0.3333, 0.2232], ["Si", 0.8333, 0.6667, 0.2232], ["Si", 0.8333, 0.1667, 0.2232], ["C", 0.1667, 0.6667, 0.2372], ["C", 0.3333, 0.0, 0.2372], ["C", 0.1667, 0.1667, 0.2372], ["C", 0.3333, 0.5, 0.2372], ["C", 0.5, 0.8333, 0.2372], ["C", 0.5, 0.3333, 0.2372], ["C", 0.6667, 0.6667, 0.2372], ["C", 0.8333, 0.0, 0.2372], ["C", 0.6667, 0.1667, 0.2372], ["C", 0.8333, 0.5, 0.2372], ["C", 0.0, 0.8333, 0.2372], ["C", 0.0, 0.3333, 0.2372], ["H", 0.1667, 0.6667, 0.2609], ["H", 0.3333, 0.0, 0.2609], ["H", 0.1667, 0.1667, 0.2609], ["H", 0.3333, 0.5, 0.2609], ["H", 0.5, 0.8333, 0.2609], ["H", 0.5, 0.3333, 0.2609], ["H", 0.6667, 0.6667, 0.2609], ["H", 0.8333, 0.0, 0.2609], ["H", 0.6667, 0.1667, 0.2609], ["H", 0.8333, 0.5, 0.2609], ["H", 0.0, 0.8333, 0.2609], ["H", 0.0, 0.3333, 0.2609], ["O", 0.7513, 0.5109, 0.6854], ["O", 0.5442, 0.159, 0.9121], ["Si", 0.606, 0.702, 0.7119], ["O", 0.4795, 0.2583, 0.8632], ["Si", 0.9802, 0.9159, 0.9275], ["O", 0.4796, 0.9858, 0.729], ["O", 0.2295, 0.7979, 0.854], ["Si", 0.0177, 0.0413, 0.7781], ["O", 0.6811, 0.3221, 0.6448], ["O", 0.5379, 0.4469, 0.821], ["Tm", 0.3445, 0.0148, 0.9356], ["O", 0.6005, 0.8465, 0.7059], ["O", 0.5565, 0.06, 0.8571], ["O", 0.8558, 0.1918, 0.6414], ["Si", 0.4815, 0.1238, 0.8793], ["O", 0.6185, 0.2101, 0.8073], ["O", 0.7014, 0.1943, 0.7511], ["O", 0.3425, 0.0618, 0.6932], ["O", 0.2396, 0.7417, 0.9107], ["Si", 0.2883, 0.0186, 0.7744], ["Si", 0.8957, 0.7734, 0.7339], ["O", 0.9856, 0.282, 0.897], ["O", 0.4257, 0.6293, 0.9119], ["O", 0.9848, 0.4697, 0.8637], ["Si", 0.5061, 0.7714, 0.8151], ["O", 0.5694, 0.941, 0.8048], ["Si", 0.9209, 0.1144, 0.8359], ["O", 0.825, 0.8118, 0.9131], ["O", 0.1363, 0.1153, 0.6883], ["Si", 0.7399, 0.3568, 0.6793], ["O", 0.2069, 0.852, 0.9659], ["O", 0.3223, 0.6838, 0.6439], ["O", 0.3013, 0.9281, 0.8012], ["O", 0.0654, 0.6715, 0.8062], ["Si", 0.3234, 0.4094, 0.7185], ["O", 0.0737, 0.4435, 0.7652], ["O", 0.3308, 0.6693, 0.9622], ["Si", 0.6564, 0.9978, 0.9466], ["O", 0.5704, 0.7785, 0.8479], ["O", 0.8645, 0.0148, 0.6875], ["Si", 0.8924, 0.5381, 0.8796], ["O", 0.9854, 0.9538, 0.9633], ["O", 0.6598, 0.8595, 0.9635], ["O", 0.0607, 0.2737, 0.8415], ["Si", 0.3286, 0.335, 0.9503], ["O", 0.3006, 0.3752, 0.7553], ["Si", 0.9861, 0.9755, 0.6795], ["O", 0.1855, 0.3292, 0.9641], ["O", 0.1556, 0.3685, 0.7149], ["Si", 0.9794, 0.3452, 0.6561], ["O", 0.4545, 0.9651, 0.6443], ["Tm", 0.9379, 0.5267, 0.775], ["O", 0.4393, 0.1679, 0.7654], ["Si", 0.6281, 0.083, 0.8247], ["O", 0.9911, 0.9666, 0.6437], ["O", 0.8005, 0.1547, 0.8277], ["O", 0.3272, 0.3433, 0.9149], ["Si", 0.8378, 0.4926, 0.9493], ["O", 0.3114, 0.9996, 0.8865], ["O", 0.7975, 0.1398, 0.9639], ["Si", 0.6984, 0.9534, 0.6788], ["O", 0.667, 0.6936, 0.6802], ["O", 0.6652, 0.8861, 0.645], ["O", 0.5507, 0.6931, 0.7903], ["Si", 0.1719, 0.8203, 0.8867], ["O", 0.9445, 0.0227, 0.8105], ["O", 0.3348, 0.1868, 0.6447], ["O", 0.2826, 0.801, 0.6926], ["O", 0.6921, 0.3562, 0.9642], ["Si", 0.1223, 0.3405, 0.7515], ["O", 0.945, 0.6621, 0.7425], ["Si", 0.612, 0.2475, 0.7733], ["O", 0.9567, 0.8399, 0.7005], ["O", 0.8331, 0.6715, 0.6405], ["O", 0.8749, 0.0276, 0.8677], ["O", 0.7549, 0.0317, 0.9147], ["O", 0.9348, 0.901, 0.7577], ["O", 0.0347, 0.0824, 0.9156], ["O", 0.4735, 0.473, 0.9637], ["Si", 0.5746, 0.4266, 0.854], ["O", 0.9794, 0.494, 0.964], ["Si", 0.6962, 0.5847, 0.6619], ["O", 0.545, 0.496, 0.6433], ["Si", 0.2252, 0.7694, 0.8192], ["O", 0.5217, 0.5168, 0.8764], ["O", 0.2256, 0.9202, 0.7439], ["Si", 0.6248, 0.1283, 0.7188], ["O", 0.0016, 0.4921, 0.6401], ["Tm", 0.5324, 0.5033, 0.7786], ["O", 0.3295, 0.7002, 0.8139], ["O", 0.1723, 0.8248, 0.6422], ["Si", 0.3022, 0.1752, 0.6797], ["Si", 0.0682, 0.3804, 0.8683], ["O", 0.8441, 0.4848, 0.9139], ["O", 0.6196, 0.2649, 0.7043], ["Si", 0.3729, 0.4805, 0.8929], ["Si", 0.3228, 0.9348, 0.7153], ["O", 0.5108, 0.881, 0.9228], ["O", 0.1117, 0.8902, 0.9171], ["O", 0.3315, 0.1871, 0.9628], ["O", 0.678, 0.0878, 0.6883], ["O", 0.383, 0.3301, 0.6972], ["O", 0.0187, 0.1742, 0.7605], ["O", 0.8935, 0.3564, 0.6853], ["O", 0.7463, 0.4898, 0.8604], ["O", 0.998, 0.7089, 0.8792], ["O", 0.4454, 0.5766, 0.7195], ["Si", 0.9169, 0.1112, 0.9005], ["Si", 0.3627, 0.726, 0.9284], ["O", 0.5224, 0.017, 0.9653], ["O", 0.1287, 0.3415, 0.6462], ["O", 0.6892, 0.4214, 0.7705], ["O", 0.8401, 0.638, 0.963], ["Tm", 0.6485, 0.8088, 0.8908], ["Si", 0.3088, 0.8194, 0.6573], ["O", 0.1814, 0.078, 0.7834], ["O", 0.2411, 0.4705, 0.8741], ["O", 0.7132, 0.6917, 0.7359]]}, "definitions": "The barrier for holes is the channel's valence edge less the insulator's, and that for electrons is the insulator's conduction edge less the channel's. By our own rule, the glass's valence edge passes over one filled level for every 20 anions, which in oxides usually puts it 0.2 to 0.7 eV under the highest, and with nitrogen can put it further. Its conduction edge passes over up to as many empty levels that are spread over fewer than ten atoms.", "run_times": ["r²SCAN and HSE06 on the channel's crystal in our DFT code (8 atoms): 8 s on 16 vCPUs (Intel Xeon).", "melt, quench and vibrations of the glass with PET-MAD, 6 runs (115 atoms): 1,721 to 2,718 s each on 4 vCPUs (AMD EPYC).", "r²SCAN relaxation of the glass in our DFT code, 6 runs (115 atoms): 211 to 540 s each on 16 vCPUs (Intel Xeon).", "levels of the glass in our DFT code, once with HSE06 and twice with dielectric-dependent PBE0, 6 runs (115 atoms): 293 to 575 s each on 16 vCPUs (Intel Xeon).", "melt and quench of the insulator on the channel with PET-MAD, 10 runs (286 atoms): 1,356 to 2,663 s each on 16 vCPUs (AMD EPYC).", "r²SCAN relaxation of the stack in our DFT code, 10 runs (382 atoms): 235 to 576 s each on 16 vCPUs (Intel Xeon)."]}